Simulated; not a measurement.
{"formula": "Ni2Mn3Ti(PO4)6", "space_group": "P1", "property": "band gap and magnetic moments under pressure", "method": {"name": "r²SCAN+U (U = 2.4 eV on Ni, 1.7 eV on Mn and 1.4 eV on Ti), from cells of slightly less and more volume with the shape and atoms relaxed, at 0 K", "program": "dft", "known_error": "In our tests of r²SCAN on nine mostly stiff crystals without moments, the gap's dE/d ln V was on average 1.0 eV from the measured one and its dE/dP 7 meV per GPa, though a soft crystal's error per GPa can be many times that, and those tests say nothing of a magnet's slopes."}, "notes": ["The remaining notes are on the crystal's structure and ground state.", "In our tests on oxides, the gap in r²SCAN with a U missed measured ones by 0.5 eV on average, and was about as often too wide as too narrow.", "r²SCAN+U can choose the wrong magnetic order, or give one to a crystal that really has none.", "With a U, an order of the d orbitals can distort a crystal far more than it really does."], "caution": "Some of these results are doubtful; see the notes after them.", "structure": {"cell": {"a": 8.231, "b": 8.434, "c": 8.445, "alpha": 119.89, "beta": 118.56, "gamma": 90.02}, "sites": [["Ni", "1a", 0, 0, 0], ["Ni", "1a", 0.4985, 0.4974, 0.9942], ["Mn", "1a", 0.1394, 0.855, 0.71], ["Mn", "1a", 0.3644, 0.6415, 0.2855], ["Mn", "1a", 0.6426, 0.357, 0.716], ["Ti", "1a", 0.8549, 0.1386, 0.2838], ["P", "1a", 0.0424, 0.2432, 0.7841], ["P", "1a", 0.2534, 0.457, 0.4973], ["P", "1a", 0.4516, 0.9617, 0.2166], ["P", "1a", 0.5467, 0.0445, 0.7933], ["P", "1a", 0.7517, 0.5435, 0.5031], ["P", "1a", 0.955, 0.7414, 0.1953], ["O", "1a", 0.0541, 0.0815, 0.8238], ["O", "1a", 0.0948, 0.257, 0.3239], ["O", "1a", 0.1176, 0.6792, 0.1696], ["O", "1a", 0.1909, 0.6168, 0.6217], ["O", "1a", 0.2396, 0.3974, 0.9391], ["O", "1a", 0.2523, 0.9463, 0.0495], ["O", "1a", 0.3146, 0.4911, 0.3718], ["O", "1a", 0.3835, 0.0091, 0.8205], ["O", "1a", 0.417, 0.4405, 0.681], ["O", "1a", 0.4531, 0.7627, 0.1824], ["O", "1a", 0.5029, 0.1217, 0.444], ["O", "1a", 0.5222, 0.8917, 0.5842], ["O", "1a", 0.5581, 0.2467, 0.8272], ["O", "1a", 0.5902, 0.5491, 0.3127], ["O", "1a", 0.6081, 0.0072, 0.1821], ["O", "1a", 0.6832, 0.501, 0.6206], ["O", "1a", 0.7481, 0.0731, 0.9816], ["O", "1a", 0.7517, 0.5788, 0.0116], ["O", "1a", 0.8272, 0.3852, 0.3957], ["O", "1a", 0.8834, 0.316, 0.8167], ["O", "1a", 0.9113, 0.7412, 0.6838], ["O", "1a", 0.9349, 0.9057, 0.1573], ["O", "1a", 0.9778, 0.7975, 0.4047], ["O", "1a", 0.9825, 0.1638, 0.5498]], "relaxed_in": "r²SCAN+U (U = 2.4 eV on Ni, 1.7 eV on Mn and 1.4 eV on Ti)", "starting_structure": "a calculated one from the Materials Project"}, "values": {"gap_slope_with_pressure_meV_per_GPa": 1.2, "gap_slope_with_log_volume_eV": -0.16, "least_direct_gap_slope_with_log_volume_eV": 0.1, "log_moment_slope_with_log_volume": 0.21, "hydrostatic_bulk_modulus_GPa": 140}, "ground_state": {"method": "r²SCAN+U", "program": "dft", "energy_above_hull_meV_per_atom": 42, "band_gap_eV": 0.8, "magnetic_order": "ferrimagnetic"}, "notes_on_the_results": {"notes": ["With 2% less and more volume (steps of 0.02 in ln V), and the shape and atoms relaxed, in the same magnetic order, the pressure changes by +2.93 and −2.67 GPa, which is a bulk modulus of 140 GPa. Each 1% of volume changes a by 0.30%, b by 0.28% and c by 0.42%, and the angles too.", "The r²SCAN+U gap changes by +3 meV when squeezed and by −3 meV when stretched, so dE/d ln V is −0.16 eV and dE/dP is 1.2 meV per GPa.", "The least direct gap changes by −6 meV when squeezed and by −2 meV when stretched, so its dE/d ln V is 0.10 eV and its dE/dP is −0.7 meV per GPa. The two sides differ, so that slope is rough.", "The integral of the spin density's size, which is 0.44 μB per atom, changes by −0.39% when squeezed and by +0.45% when stretched, so d ln m/d ln V is 0.21. The net moment doesn't change.", "A slope of under 1 eV in the volume is within the method's error, so even its sign is unsure.", "The remaining notes are on the crystal's structure and ground state.", "The crystal's relaxation began in space group R3 with 36 atoms in the primitive cell, and didn't keep that symmetry."]}, "run_times": {"this_property": ["r²SCAN+U relaxation in a fixed cell, 9 runs (36 atoms, 5×5×5 k-mesh, spin-polarised): from 5.3 min (6 steps) to 18 min (8 steps) on 16 vCPUs, summing to 78 min.", "r²SCAN+U single point with band energies, 3 runs (36 atoms, 5×5×5 k-mesh, bands at 52 k-points, spin-polarised): 2.0 to 2.8 min each on 16 vCPUs (AMD EPYC), summing to 7.5 min.", "Together these used 23 vCPU-hours."]}}